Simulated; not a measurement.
{"formula": "K3Ac3PuSe8", "space_group": "R-3m", "property": "electric field gradients and quadrupole couplings", "method": {"name": "r²SCAN+rVV10", "program": "dft", "known_error": "In our tests on 74 crystals, none a known magnet or with a U, 83 quadrupole couplings lay typically 10% from the measured ones, but small ones can be far off, and in four salts with nearly degenerate d orbitals Fe's Mössbauer splittings were mostly 1.6 to 3 times too large."}, "notes": ["The gradients are for atoms at rest. Vzz is the tensor's principal value of largest size. A coupling is the size of eQVzz/h, for the isotope's tabulated quadrupole moment Q (Stone, IAEA, INDC(NDS)-0833, 2021). A site's number counts its element's sites in the structure's order.", "Spin–orbit coupling is left out, which can move the gradients at and beside Pu. In our tests it moved some heavy elements' by next to nothing, and Bi's in Bi₂Se₃ by over half.", "We haven't compared a gradient at Ac with measurement, so the known error doesn't cover it.", "The remaining notes are on the crystal's structure and ground state.", "A partly filled 5f shell has several states in r²SCAN, and a calculation can end in one that is up to 0.1 eV per atom above the lowest, with another gap and another ranking of the magnetic orders.", "r²SCAN puts the filled 5f levels of plutonium too high and the empty ones too low, so the real gap may be much wider than r²SCAN's.", "r²SCAN+rVV10 can choose the wrong magnetic order, or give one to a crystal that really has none."], "caution": "The crystal's structure or ground state is in some doubt; see the notes after the results.", "values": {"sites": {"K": {"Vzz_1e21_V_per_m2": -0.85, "asymmetry": 0.51, "isotope": "39K", "quadrupole_coupling_size_MHz": 1.23, "highest_NQR_line_MHz": 0.643}, "Ac": {"Vzz_1e21_V_per_m2": 15.5, "asymmetry": 0.35}, "Pu": {"Vzz_1e21_V_per_m2": null}, "Se1": {"Vzz_1e21_V_per_m2": 1.68, "asymmetry": 0.19}, "Se2": {"Vzz_1e21_V_per_m2": 4.85, "asymmetry": 0.28}}}, "structure": {"cell": {"a": 8.963, "c": 22.76}, "sites": [["K", "9d", 0.5, 0, 0.5], ["Ac", "9e", 0.5, 0, 0], ["Pu", "3a", 0, 0, 0], ["Se", "6c", 0, 0, 0.2586], ["Se", "18h", 0.1541, 0.8459, 0.069]], "relaxed_in": "r²SCAN+rVV10", "starting_structure": "a calculated one from the Alexandria database"}, "ground_state": {"method": "r²SCAN+rVV10", "program": "dft", "energy_above_hull_meV_per_atom": 61, "magnetic_order": "antiferromagnetic", "kind_of_order_is_decided_in_this_method": false}, "notes_on_the_results": {"notes": ["In 10²¹ V/m², Vzz comes out as −16.2 (asymmetry 0.75) at Pu. That isn't given as a value, since the f shell may be partly filled, and this calculation can't be relied on for which of its orbitals are filled.", "The gradients are those of the magnetic state, whose order, uneven filling of the orbitals or slight distortion can give a site a gradient or an asymmetry that the structure's symmetry forbids. Where it makes a site's atoms differ, the largest is given. Vzz runs from +2.48 to +4.85 at Se2. An NQR line leaves out the hyperfine field of that order, which would split it.", "The remaining notes are on the crystal's structure and ground state.", "The ground state's moments on plutonium are the spins alone, without the orbital moments that spin–orbit coupling brings. The real moments on plutonium, and their order, may be quite different, or they may vanish.", "The magnetic order is undecided, since the lowest states are too close to rank with confidence.", "The gap depends on the order: in r²SCAN+rVV10 and on the same k-points, another state, with a net moment of 4.0 μB per formula unit, has a gap that is 0.10 eV narrower."]}, "run_times": {"this_property": ["r²SCAN+rVV10 single point with electric field gradients (30 atoms, 48 k-points, spin-polarised): 5.7 min on 16 vCPUs (Intel Xeon)."]}}